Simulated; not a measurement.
{"material": "Fdd2 Y₃Ge₅(010) on I4/mmm TiGa₃(112)", "family": "joints between two conductors", "design": {"substrate": "TiGa3", "film": "Y3Ge5", "fit": 1}, "method": "One abrupt interface between two stoichiometric slabs in vacuum, at 0 K, with the film strained to the substrate. Indices are on the axes of each space group's standard setting. Each crystal was relaxed beforehand in r²SCAN+rVV10 in VASP. The learned potential PET-MAD ranked its faces and endings, and with D3 chose the arrangement, and but for magnetic metals and some other magnets set the film's thinning and inner displacements and each slab's far face, which DFT holds as they are. r²SCAN+rVV10 in our DFT code (PAW, 480 eV, dipole correction) relaxed up to 6 Å on each side of the interface, and the same atoms of each slab alone, for up to three pairs of endings. The values are those of the pair with the highest work of separation less the cost of its two cuts, which is the potential's less what the bare slabs gain in DFT.", "check_against_measurements": {"summary": "The works were compared with published values for 30 pairs. The 6 pairs of solid elements, whose values rest on estimated surface energies, were 0.27 J/m² off (root mean square), but the 24 of a metal on a carbide, nitride or boride, mostly measured as liquid drops and then raised by 28% (the median by which the solid metals' calculated surface energies exceed their liquids' measured surface tensions), were 1.3 J/m² too high on average, and their differences hardly beat predicting none (1.15 against 1.26 J/m²). The work functions of 41 faces, nearly all of elements, were 0.31 eV off, and 0.11 eV too low on average. Works between other compounds, and the distance, are unchecked. About a fifth of the library was added after this comparison: most of its magnets, ordered alloys and semimetals, every crystal of over 24 atoms, and those with Pr, Nd or a noble gas.", "properties": {"work of separation": {"bar": "missed, with an error in a change of 1.18 J/m², against a bar of 0.45 and 1.44 for predicting no change", "least_change_taken_as_resolved": "1.45 J/m²"}, "contact potential": {"bar": "missed, with an error in a change of 0.41 eV, against a bar of 0.30 and 0.82 for predicting no change", "least_change_taken_as_resolved": "0.45 eV"}}}, "warnings": ["Nothing tests how far the two crystals would react in time, or whether this interface could be grown. Other faces, endings or oxygen contents can give very different values."], "caution": "Some of these results are doubtful; see the notes after them.", "substrate": {"formula": "TiGa3", "space_group": "I4/mmm", "lattice_lengths_A": [3.751, 3.751, 8.709], "face": "(112)", "cells_in_the_ending": 1, "outer_planes_before_relaxing": "TiGa₃, TiGa₃ at 2.3 Å", "on_the_relaxed_bare_face": "each element's outermost atom lies at a depth of 0.0 Å for Ga and 0.4 Å for Ti", "bare_work_function_eV": 4.15}, "film": {"formula": "Y3Ge5", "space_group": "Fdd2", "lattice_lengths_A": [5.744, 17.311, 13.691], "face": "(010)", "cells_in_the_ending": 1, "outer_planes_before_relaxing": "YGe, Ge at 1.1 Å, YGe at 1.5 Å, YGe at 2.9 Å", "on_the_relaxed_bare_face": "each element's outermost atom lies at a depth of 0.0 Å for Ge and 0.4 Å for Y", "note": "The lattice lengths are the unstrained crystal's, and the bare levels the strained film's.", "bare_work_function_eV": 3.84}, "fit": "2 cells of Y₃Ge₅(010) on 3 of TiGa₃(112), with [10-1] along [1-31], in 81.1 Å² and 120 atoms; the film is strained by +4.5% and −1.2% in the plane and −0.7% along its normal", "values": {"work_of_separation_J_per_m2": 1.79, "shortest_distance_across_A": 2.61, "contact_potential_eV": -0.31}, "standard_errors": {"work_of_separation_J_per_m2": 0.04, "contact_potential_eV": 0.02}, "definitions": {"work_of_separation_J_per_m2": "The energy to part the interface into two relaxed slabs, with the film still strained.", "shortest_distance_across_A": "The shortest distance between an atom of the substrate and one of the film.", "contact_potential_eV": "The film's work function less the substrate's, on the bare faces that join.", "standard_errors": "Rough allowances for tied endings, a field in a slab, charge in r²SCAN's bands or a semimetal's gap on the k-mesh. They aren't statistical, and leave out the method's own error."}, "search": ["the learned potential PET-MAD, with D3's dispersion, relaxed 32 placings of 2 pairs of endings, and has a work of separation of 1.92 J/m² for this one", "TiGa₃ ends, before relaxing and in one cell of its face, in TiGa₃, TiGa₃ at 2.3 Å", "Y₃Ge₅ ends, before relaxing and in one cell of its face, in YGe, Ge at 1.1 Å, YGe at 1.5 Å, YGe at 2.9 Å"], "other_endings": ["in the same DFT with Y₃Ge₅ ending in Ge, YGe at 0.4 Å, YGe at 1.7 Å, Ge at 2.1 Å, which ranks 0.07 J/m² behind: contact potential −0.27 eV and work of separation 1.71 J/m², with a bare work function of 3.87 eV for Y₃Ge₅ and Ge–Ti nearest across (its joined cell's furthest atom, of Ga, moved 0.61 Å)", "another pair of endings ties with the first, in this ranking or in the potential's alone, so its values could have come first"], "bonding": "shortest distance across 2.61 Å (Ge–Ti, the film's atom first); contacts within 1.17 times their covalent radii and 0.7 Å of both atoms' shortest: Ge–Ti 4.9 per nm² at 2.61–2.74 Å, Ge–Ga 7.4 per nm² at 2.66–2.77 Å, Y–Ga 7.4 per nm² at 2.89–3.26 Å, Y–Ti 1.2 per nm² at 3.27 Å", "structure": {"cell_A": [[5.098, 5.304, 0.0], [-10.197, 5.304, 0.0], [0.0, 0.0, 38.4]], "symbols": "Ti Ga Ga Ga Ti Ga Ga Ga Ti Ga Ga Ga Ti Ga Ga Ga Ti Ga Ga Ga Ti Ga Ga Ga Ti Ga Ga Ga Ti Ga Ga Ga Ti Ga Ga Ga Ti Ga Ga Ga Ti Ga Ga Ga Ti Ga Ga Ga Ti Ga Ga Ga Ti Ga Ga Ga Ti Ga Ga Ga Ti Ga Ga Ga Ti Ga Ga Ga Ti Ga Ga Ga Ge Y Ge Ge Y Ge Y Ge Ge Y Ge Ge Y Ge Y Ge Ge Y Ge Ge Y Ge Y Ge Ge Y Ge Ge Y Ge Y Ge Ge Y Ge Ge Y Ge Y Ge Ge Y Ge Ge Y Ge Y Ge", "substrate_atoms": 72, "positions_from_the_learned_potential_A": [[-1.78, 7.95, 6.95], [-2.1, 5.3, 6.65], [-4.41, 6.7, 6.78], [-4.41, 9.22, 6.79], [-0.47, 5.3, 8.98], [-0.39, 7.95, 9.11], [-2.98, 9.28, 9.06], [-2.98, 6.63, 9.06], [-4.14, 7.96, 11.32], [-4.14, 5.3, 11.32], [-1.59, 6.63, 11.32], [-6.69, 3.98, 11.32], [-2.74, 5.3, 13.57], [-2.76, 7.95, 13.6], [-5.3, 3.97, 13.56], [-0.21, 6.63, 13.58], [-1.34, 7.97, 15.86], [-1.44, 5.34, 15.86], [-3.91, 6.67, 15.9], [-3.9, 9.27, 15.87], [-5.08, 5.33, 18.1], [-4.59, 2.65, 17.87], [-7.62, 3.98, 18.16], [-2.63, 6.63, 18.17], [-6.87, 7.95, 6.95], [-7.2, 5.3, 6.65], [0.69, 1.39, 6.78], [0.69, 3.91, 6.79], [-5.57, 5.3, 8.98], [-5.48, 7.95, 9.11], [2.12, 3.98, 9.06], [-8.08, 6.63, 9.06], [0.96, 2.65, 11.32], [-9.24, 5.3, 11.32], [-6.69, 6.63, 11.32], [3.51, 3.98, 11.32], [-7.83, 5.3, 13.56], [2.36, 2.66, 13.59], [-5.29, 9.28, 13.58], [-5.29, 6.63, 13.59], [-6.4, 7.98, 15.87], [-6.45, 5.3, 15.84], [1.17, 1.32, 15.76], [1.21, 3.95, 15.9], [-10.12, 5.37, 18.07], [-5.06, 8.01, 18.51], [2.68, 3.99, 18.1], [-7.62, 6.64, 17.87], [-1.78, 2.65, 6.95], [3.0, 5.3, 6.65], [0.69, 6.7, 6.78], [-4.41, 3.91, 6.79], [4.63, 5.3, 8.98], [-0.39, 2.65, 9.11], [-2.98, 3.98, 9.06], [2.12, 6.63, 9.06], [-4.14, 2.65, 11.32], [0.96, 5.3, 11.32], [-1.59, 1.33, 11.32], [-1.59, 3.98, 11.32], [2.37, 5.31, 13.58], [-2.72, 2.65, 13.55], [-0.18, 3.99, 13.6], [-0.2, 1.33, 13.55], [-1.34, 2.69, 15.85], [3.77, 5.32, 15.83], [1.24, 6.57, 15.78], [-3.89, 4.02, 15.74], [0.02, 5.29, 17.97], [-0.07, 2.65, 18.24], [-2.49, 4.09, 18.27], [-2.37, 1.28, 18.22], [1.52, 4.85, 31.75], [-0.92, 7.22, 31.45], [-0.84, 4.26, 31.61], [1.84, 6.91, 30.41], [-3.51, 4.55, 30.22], [-0.89, 2.25, 30.03], [0.45, 4.58, 28.73], [-0.07, 7.52, 28.73], [-2.33, 5.45, 27.69], [-2.23, 2.0, 27.38], [3.17, 4.17, 27.3], [-0.66, 4.15, 25.99], [1.59, 1.99, 25.89], [1.48, 5.45, 25.59], [-3.43, 4.61, 24.54], [-1.36, 2.32, 24.45], [0.38, 7.54, 23.29], [0.39, 4.52, 23.07], [0.6, 1.38, 23.06], [3.29, 4.22, 21.76], [-2.1, 1.93, 21.63], [-0.82, 4.19, 20.35], [-0.73, 7.3, 20.41], [1.51, 5.16, 20.19], [-6.13, 4.85, 31.75], [1.63, 1.92, 31.45], [-3.39, 9.56, 31.61], [-5.81, 6.91, 30.41], [4.14, 4.55, 30.22], [-3.44, 7.55, 30.03], [-7.2, 4.58, 28.73], [-7.72, 7.52, 28.73], [-9.97, 5.45, 27.69], [-4.78, 7.31, 27.38], [-4.48, 4.17, 27.3], [-3.21, 9.45, 25.99], [-0.96, 7.3, 25.89], [-6.17, 5.45, 25.59], [4.24, 4.62, 24.59], [-3.9, 7.6, 24.44], [-7.18, 7.5, 23.35], [-7.36, 4.48, 22.98], [-2.0, 6.67, 22.95], [-4.33, 4.18, 21.66], [-4.75, 7.11, 21.6], [-4.55, 9.83, 20.6], [1.69, 2.01, 20.51], [-6.4, 4.96, 20.29]], "relaxed_positions_A": [[-1.78, 7.95, 6.95], [-2.1, 5.3, 6.65], [-4.41, 6.7, 6.78], [-4.41, 9.22, 6.79], [-0.47, 5.3, 8.98], [-0.39, 7.95, 9.11], [-2.98, 9.28, 9.06], [-2.98, 6.63, 9.06], [-4.14, 7.96, 11.32], [-4.14, 5.3, 11.32], [-1.59, 6.63, 11.32], [-6.69, 3.98, 11.32], [-2.75, 5.31, 13.56], [-2.74, 7.96, 13.59], [-5.31, 3.97, 13.57], [-0.19, 6.63, 13.57], [-1.34, 7.96, 15.89], [-1.43, 5.33, 15.85], [-3.92, 6.67, 15.9], [-3.88, 9.28, 15.85], [-5.07, 5.32, 18.12], [-4.57, 2.66, 17.88], [-7.6, 3.96, 18.18], [-2.6, 6.62, 18.14], [-6.87, 7.95, 6.95], [-7.2, 5.3, 6.65], [0.69, 1.39, 6.78], [0.69, 3.91, 6.79], [-5.57, 5.3, 8.98], [-5.48, 7.95, 9.11], [2.12, 3.98, 9.06], [-8.08, 6.63, 9.06], [0.96, 2.65, 11.32], [-9.24, 5.3, 11.32], [-6.69, 6.63, 11.32], [3.51, 3.98, 11.32], [-7.83, 5.31, 13.56], [2.37, 2.66, 13.6], [-5.3, 9.28, 13.59], [-5.28, 6.63, 13.59], [-6.39, 7.97, 15.91], [-6.45, 5.3, 15.83], [1.16, 1.33, 15.77], [1.22, 3.94, 15.89], [-10.13, 5.35, 18.08], [-5.03, 8.0, 18.55], [2.68, 3.98, 18.13], [-7.64, 6.6, 17.88], [-1.78, 2.65, 6.95], [3.0, 5.3, 6.65], [0.69, 6.7, 6.78], [-4.41, 3.91, 6.79], [4.63, 5.3, 8.98], [-0.39, 2.65, 9.11], [-2.98, 3.98, 9.06], [2.12, 6.63, 9.06], [-4.14, 2.65, 11.32], [0.96, 5.3, 11.32], [-1.59, 1.33, 11.32], [-1.59, 3.98, 11.32], [2.36, 5.32, 13.58], [-2.72, 2.66, 13.56], [-0.19, 3.99, 13.6], [-0.19, 1.33, 13.57], [-1.34, 2.68, 15.87], [3.75, 5.32, 15.84], [1.21, 6.57, 15.78], [-3.88, 4.01, 15.73], [0.01, 5.25, 18.0], [-0.11, 2.63, 18.29], [-2.48, 4.09, 18.23], [-2.37, 1.25, 18.2], [1.49, 4.86, 31.8], [-0.95, 7.23, 31.5], [-0.86, 4.27, 31.66], [1.81, 6.92, 30.46], [-3.54, 4.56, 30.27], [-0.92, 2.26, 30.08], [0.42, 4.59, 28.78], [-0.1, 7.53, 28.78], [-2.35, 5.46, 27.75], [-2.25, 2.01, 27.43], [3.14, 4.18, 27.35], [-0.69, 4.16, 26.04], [1.57, 2.0, 25.94], [1.45, 5.46, 25.65], [-3.44, 4.62, 24.6], [-1.38, 2.33, 24.49], [0.33, 7.58, 23.33], [0.36, 4.54, 23.1], [0.56, 1.36, 23.09], [3.26, 4.23, 21.83], [-2.15, 1.95, 21.68], [-0.82, 4.17, 20.36], [-0.74, 7.33, 20.41], [1.5, 5.17, 20.23], [-6.15, 4.86, 31.8], [1.6, 1.92, 31.5], [-3.41, 9.57, 31.66], [-5.84, 6.92, 30.46], [4.11, 4.56, 30.27], [-3.46, 7.56, 30.08], [-7.22, 4.59, 28.78], [-7.75, 7.53, 28.78], [-10.0, 5.46, 27.75], [-4.8, 7.32, 27.43], [-4.5, 4.18, 27.35], [-3.23, 9.46, 26.04], [-0.98, 7.31, 25.94], [-6.2, 5.46, 25.65], [4.22, 4.61, 24.64], [-3.92, 7.61, 24.48], [-7.24, 7.52, 23.39], [-7.35, 4.47, 23.02], [-2.03, 6.64, 22.97], [-4.28, 4.18, 21.68], [-4.8, 7.12, 21.67], [-4.62, 9.8, 20.61], [1.69, 2.01, 20.54], [-6.4, 4.97, 20.33]], "largest_force_eV_per_A": 0.036}, "notes_on_the_results": {"warnings": ["The joined cell has rearranged, moving an atom of Ge in Y₃Ge₅ by 1.8 Å, and another search could end elsewhere.", "Alone, the slab of Y₃Ge₅ has rearranged, moving an atom of Ge by 1.8 Å, much as in the joined cell. Its bare levels are that slab's, and the work is measured against it."]}, "run_times": ["structure search with the learned potential PET-MAD and D3 (120 atoms): 181 s on 16 vCPUs (AMD EPYC).", "r²SCAN+rVV10 relaxation of a slab in our DFT code, 5 runs (48 to 120 atoms): 82 to 275 s each on 16 vCPUs (Intel Xeon).", "r²SCAN+rVV10 single point of a slab in our DFT code, 2 runs (120 atoms): 239 to 349 s each on 60 vCPUs (AMD EPYC, Intel Xeon).", "r²SCAN+rVV10 single point of a slab in our DFT code, 3 runs (48 to 72 atoms): 84 to 199 s each on 16 vCPUs (Intel Xeon)."]}